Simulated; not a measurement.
{"formula": "C13H7Cl3O3", "space_group": "P-1", "property": "spin–orbit splittings at the band edges", "method": {"name": "r²SCAN with spin–orbit coupling", "program": "dft", "known_error": "In our tests on 11 semiconductors with no atom heavier than tellurium, r²SCAN's split-off energies were typically 5% under the measured ones (in Carrier and Wei, arXiv:cond-mat/0403409), while its gaps are usually too narrow, and its spin splittings have had only one test against measurement (Sakano et al., arXiv:1205.3005)."}, "notes": ["The bands, and so the gap, were made self-consistent with spin–orbit coupling, with no atom moved.", "The crystal has an inversion, which with time reversal keeps every level twofold, so no band's spins are split.", "Coordinates of k are in the reciprocal axes of the conventional cell.", "The remaining notes are on the crystal's structure and ground state.", "In a crystal of molecules, the gap in r²SCAN+rVV10 was typically 35 to 45% narrower than by G₀W₀ in our tests."], "values": {"r²SCAN_gap_without_the_coupling_eV": 2.46, "r²SCAN_gap_with_the_coupling_eV": 2.46, "valence_top_at": "zone-boundary point k = (0.5, 0.5, −0.5)", "conduction_bottom_at": "zone-boundary point k = (0.5, 0.5, −0.5)", "valence_spin_splitting_meV": 0, "valence_spin_splitting_coefficient_α_eV_Å": 0, "conduction_spin_splitting_meV": 0, "conduction_spin_splitting_coefficient_α_eV_Å": 0}, "structure": {"cell": {"a": 5.792, "b": 9.211, "c": 11.893, "alpha": 108.19, "beta": 99.18, "gamma": 93.31}, "sites": [["C", "2i", 0.0559, 0.4911, 0.3075], ["C", "2i", 0.076, 0.7073, 0.4896], ["C", "2i", 0.0891, 0.9216, 0.6717], ["C", "2i", 0.134, 0.0462, 0.3762], ["C", "2i", 0.1496, 0.2592, 0.5592], ["C", "2i", 0.1634, 0.471, 0.7401], ["C", "2i", 0.1579, 0.3615, 0.2333], ["C", "2i", 0.1735, 0.5807, 0.4208], ["C", "2i", 0.1923, 0.8012, 0.6061], ["C", "2i", 0.2245, 0.7048, 0.8935], ["C", "2i", 0.2506, 0.1344, 0.4888], ["C", "2i", 0.2659, 0.3502, 0.6756], ["C", "2i", 0.3211, 0.771, 0.0301], ["H", "2i", 0.1781, 0.9933, 0.7609], ["H", "2i", 0.2125, 0.9505, 0.3228], ["H", "2i", 0.3175, 0.7703, 0.8481], ["H", "2i", 0.3429, 0.5525, 0.4566], ["H", "2i", 0.3633, 0.7753, 0.6422], ["H", "2i", 0.4221, 0.1106, 0.526], ["H", "2i", 0.4349, 0.3252, 0.7145], ["O", "2i", 0.0186, 0.2772, 0.1253], ["O", "2i", 0.2681, 0.5516, 0.8563], ["O", "2i", 0.3532, 0.3268, 0.2567], ["Cl", "2i", 0.1707, 0.6694, 0.1078], ["Cl", "2i", 0.2783, 0.9677, 0.0824], ["Cl", "2i", 0.3767, 0.252, 0.9462]], "relaxed_in": "r²SCAN+rVV10", "starting_structure": "a measured one from the Crystallography Open Database"}, "ground_state": {"method": "r²SCAN+rVV10", "program": "dft", "energy_above_hull_meV_per_atom": 272, "magnetic_order": "none"}, "notes_on_the_results": {"notes": ["Without the coupling, neither edge is a threefold level that lies clear of the other bands, so no split-off energy is given."]}, "run_times": {"this_property": ["r²SCAN single point, 2 runs (52 atoms): 8 s (16 k-points) and 23 s (72 k-points) on 16 vCPUs (Intel Xeon).", "r²SCAN single point with band energies, 2 runs (52 atoms, 16 k-points): 28 s (bands at 80 k-points) and 34 s (bands at 45 k-points) on 16 vCPUs (Intel Xeon).", "r²SCAN+SOC single point with band energies (52 atoms, 16 k-points, with a search for the band edges over many further k-points): 35 s on 16 vCPUs (Intel Xeon).", "Together these used 34 vCPU-minutes."]}}